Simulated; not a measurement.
{"formula": "MgAtBr", "space_group": "C2/m", "property": "refractive index and optical absorption", "method": {"name": "r²SCAN+rVV10 by independent particles, moved to HSE06's gap, without excitons, local fields, phonons or spin–orbit coupling", "program": "dft", "known_error": "In our tests on 54 crystals with direct gaps over 1.2 eV, it missed the refractive index measured below the gap by 3% on average, while Abbe numbers were about a quarter too high, and absorption near the edge was often only half the measured."}, "notes": ["Local fields would lower the index and the absorption most for light polarised perpendicular to its layers. In our tests on four layered semiconductors, that index less the one within the layers was 0.2 to 0.6 too high, so a large birefringence may be half the real one, and a small one many times too small or of the wrong sign. If p, d or f levels of At form a band edge, spin–orbit coupling mixes them, which can shrink the spread between polarisations.", "The onsets rest on HSE06's gap, which is too narrow in such halides, and leave out excitons, which lower a real edge and so take back part of that error. In our tests on five, that gap lay from 1.5 eV under the measured edge of absorption to 0.3 above it.", "The remaining notes are on the crystal's structure and ground state.", "Nearly all the compounds of At from which the hull is built are copies of like elements' compounds, so a missing competing phase is likelier than usual.", "Spin–orbit coupling, left out unless a result names it, is strong in At. In our r²SCAN tests it raised four astatides' formation energies by 0.2 eV per At atom, lowered KAtF₄'s by as much, and narrowed the astatides' gaps by up to 0.9 eV.", "The gap in r²SCAN+rVV10 is typically 20 to 30% too narrow, by our tests.", "With spin–orbit coupling a gap in r²SCAN+rVV10 is usually too narrow, so it needn't be nearer the real one than the gap without."], "caution": "Some of these results are doubtful; see the notes after them.", "values": {"refractive_index_at_long_wavelengths": 2.06, "electronic_permittivity": 4.24, "refractive_index_at_589_nm": 2.13, "refractive_index_at_589_nm_by_polarisation": {"at 19° from a": 2.1, "at 41° from c": 2.13, "along b": 2.16}, "birefringence_at_long_wavelengths": 0.048, "birefringence_at_589_nm": 0.061, "abbe_number": 21, "onset_of_direct_absorption_at_1_per_μm_eV": 3.72, "onset_above_band_gap_eV": 0.22, "onset_of_direct_absorption_at_10_per_μm_eV": 4.7, "direct_absorption_at_589_nm_per_μm": 0, "efficiency_of_an_ideal_solar_cell_0.5_μm_thick_by_direct_absorption_percent": 0.6}, "structure": {"cell": {"a": 14.638, "b": 4.096, "c": 6.951, "beta": 112.12}, "sites": [["Mg", "4i", 0.2504, 0, 0.2601], ["At", "4i", 0.1156, 0, 0.8123], ["Br", "4i", 0.3547, 0, 0.6687]], "relaxed_in": "r²SCAN+rVV10", "starting_structure": "a guess, made by putting other elements into another crystal's structure, with its cell estimated from like compounds, by learned potentials and a fit to DFT's volumes"}, "ground_state": {"method": "r²SCAN+rVV10", "program": "dft", "energy_above_hull_meV_per_atom": 18, "magnetic_order": "none"}, "notes_on_the_results": {"notes": ["Every transition is moved up by 0.25 eV, which makes the least direct gap 3.55 eV, as in HSE06. The band gap in HSE06 is 3.49 eV, and without phonons nothing is absorbed between the two.", "The transition across r²SCAN+rVV10's least direct gap, at Γ, is allowed: its Kane energy 2|p|²/m is 3.32 eV, as a mean over polarisations.", "Some polarisation reaches 1 per μm at 3.57 eV, and at 4.22 eV all of them do, a spread of 0.64 eV. The first polarisation lies along b and the last at 22° from c, 90° apart.", "Up to 11 eV, the mean ε₂, smoothed by 0.1 eV, has peaks of 7.9 at 6.8 eV and 7.3 at 8.4 eV.", "Spin–orbit coupling, which is left out, narrows the least direct gap by 0.77 eV, and may move the onsets by as much. A solar cell's efficiency could be far from this one."]}, "run_times": {"this_property": ["HSE06 single point with band energies (6 atoms, 36 k-points, bands at 2 k-points): 10 s on 16 vCPUs (AMD EPYC).", "r²SCAN+rVV10 single point with independent-particle optics, 2 runs (6 atoms, 80 k-points): 17 s (1 k-point for the optics, 15 empty bands) and 5.3 min (34 empty bands, k·p interpolation between the k-points) on 4 vCPUs (AMD EPYC).", "Together these used 25 vCPU-minutes."]}}